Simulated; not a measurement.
{"formula": "MnCr2Se6", "space_group": "C2/m", "property": "orbital make-up of the electronic states", "method": {"name": "r²SCAN+rVV10, with Löwdin's projections of the states", "program": "our DFT code", "known_error": "In our tests on 61 crystals, our DFT code and VASP agreed within 0.05 eV on a centre and 1 point on a share nine times in ten, but another choice of orbitals often changes a share by 10 to 60% of itself, and typically moves a centre by 0.1 eV, or by 0.3 for an early metal's d and 0.7 for a metal's p."}, "notes": ["Our DFT code projects the states on free atoms' orbitals, made orthogonal by Löwdin's method, and our own script averages over energy, so counts and shares are approximate.", "A shell's centre is the mean energy of the middle 80% of its filled states, over all its element's atoms, and its marks are the means around their 10% and 90% points. Its count includes its share of the bonds, so a formally empty shell has one too.", "Energies are from the Fermi level, and states are counted down to −12 eV, or −17 for Cr 3d and Se 4p. A shell may have gaps between its marks, so its centre is a mean and needn't be a level. Weight in a distant band can pull a mark far out, and the centre too.", "Densities of states are of both spins, and are converged to about 5%, except beside narrow peaks and in dips. Those at the Fermi level are averaged over about 0.1 eV, so beside a steep edge they take in its tail.", "The rest of the states lies in shells that aren't named, such as most elements' outer s, or in no orbital, as between the atoms. Most metals' empty p shells aren't projected on, so their neighbours' counts and shares take in part of that weight.", "These states are calculated without spin–orbit coupling, which would split Se 4p.", "The remaining notes are on the crystal's structure and ground state.", "Without a U, r²SCAN+rVV10 can turn an insulating sulfide or selenide with moments into a metal, as r²SCAN did GaV₄S₈ in our tests, though most such metals had no gap in HSE06 either.", "r²SCAN+rVV10 can give a metal moments that are too large, or that the real one lacks, and can choose the wrong order."], "values": {"filled_shells": {"Mn 3d": {"electrons_per_atom": 5.3, "centre_eV": -3.3, "lower_mark_eV": -4.7, "upper_mark_eV": -1.8}, "Cr 3d": {"electrons_per_atom": 4.8, "centre_eV": -2.04, "lower_mark_eV": -5.0, "upper_mark_eV": -0.6}, "Se 4p": {"electrons_per_atom": 4.4, "centre_eV": -2.81, "lower_mark_eV": -4.9, "upper_mark_eV": -0.8}}, "states_at_the_fermi_level_per_eV_per_atom": 0.38, "mean_states_per_eV_per_atom_in_ranges_from_the_fermi_level": {"−1.5 to 0 eV": 0.75, "−0.3 to 0 eV": 0.43, "0 to 0.3 eV": 0.33, "0 to 1.5 eV": 0.28}, "shares_at_the_fermi_level_percent": {"Se 4p": 68, "Cr 3d": 25, "Mn 3d": 3, "the rest": 4}, "states_at_the_fermi_level_per_eV_per_atom_of_its_element": {"Mn 3d": 0.11, "Cr 3d": 0.43, "Se 4p": 0.39}}, "structure": {"cell": {"a": 12.906, "b": 3.535, "c": 8.343, "beta": 104.61}, "sites": [["Mn", "2a", 0, 0, 0], ["Cr", "4i", 0.3315, 0, 0.6628], ["Se", "4i", 0.0285, 0, 0.3052], ["Se", "4i", 0.3072, 0, 0.3591], ["Se", "4i", 0.3628, 0, 0.9713]], "relaxed_in": "r²SCAN+rVV10", "starting_structure": "a calculated one from the Alexandria database"}, "ground_state": {"method": "r²SCAN+rVV10", "program": "our DFT code", "energy_above_hull_meV_per_atom": 17, "magnetic_order": "ferromagnetic"}, "notes_on_the_results": {"notes": ["Within 1.5 eV of the Fermi level the density of states, per eV and atom and averaged over about 0.1 eV, is highest (1.00) at −1.45 eV. Within 1.5 eV of the Fermi level it is lowest (0.19) at +0.90 eV."]}, "run_times": {"this_property": ["Our DFT code, r²SCAN+rVV10 single point with density of states (9 atoms, 500 k-points, 2,888-point k-mesh for the density of states, spin-polarised): 1.8 min on 16 vCPUs (AMD EPYC)."]}}